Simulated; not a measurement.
{"formula": "TiCoCuIn", "space_group": "F-43m", "property": "plasma frequency and Fermi velocity", "method": {"name": "r²SCAN", "program": "The DFT code and BoltzTraP2 26.3.1", "known_error": "In our tests on 28 metals, its plasma frequencies missed the measured ones by 13% in the median and were mostly too high, most of all in the magnets Fe and FeSn, at 1.7 and 2.6 times the measured."}, "notes": ["BoltzTraP2 interpolated the bands from 512 irreducible k-points. The sums over the Fermi surface are at 300 K, without spin–orbit coupling, averaged over magnetic domains. The plasma frequency is Drude's, unscreened. All electrons are taken to have one mean free path λ, which isn't calculated. Correlations that make electrons heavier are left out.", "These are the figures of the magnetic order that is given, and can change much with that order.", "The remaining notes are on the crystal's structure and ground state.", "r²SCAN puts the magnetic metals Cr, Fe and Co too low in energy beside many of their compounds, so one that has been made can seem unstable, most of all where that element is among its competing phases.", "r²SCAN can give a metal moments that are too large, or that the real one lacks, and can choose the wrong order."], "caution": "The crystal's structure or ground state is in some doubt; see the notes after the results.", "structure": {"cell": {"a": 6.157}, "sites": [["Ti", "4a", 0, 0, 0], ["Co", "4c", 0.25, 0.25, 0.25], ["Cu", "4d", 0.75, 0.75, 0.75], ["In", "4b", 0.5, 0.5, 0.5]], "relaxed_in": "r²SCAN", "starting_structure": "a calculated one from the Open Quantum Materials Database"}, "values": {"plasma_frequency_eV": 2.02, "rms_fermi_velocity_1e5_m_per_s": 2.37, "resistivity_times_mean_free_path_1e-16_ohm_m2": 31.2}, "ground_state": {"method": "r²SCAN", "program": "dft", "energy_above_hull_meV_per_atom": 62, "magnetic_order": "antiferromagnetic"}, "notes_on_the_results": {"notes": ["On their own k-mesh, these sums have 0.40 states per eV and atom at the Fermi level.", "The remaining notes are on the crystal's structure and ground state.", "In its magnetic order, a distortion shifts atoms by up to 0.01 Å, which is averaged out in the structure that is given."]}, "run_times": {"this_property": ["r²SCAN single point with band energies, 5 runs (8 atoms, 864 k-points, spin-polarised): from 18 s (bands at 88 k-points) to 41 s (bands at 512 k-points) on 16 vCPUs (AMD EPYC), summing to 2.5 min.", "BoltzTraP2, band interpolation and Boltzmann transport, 3 runs (8 atoms, 10 bands): from 4 s (88 irreducible k-points) to 5 s (512 irreducible k-points) on 4 vCPUs (Intel Xeon), summing to 13 s.", "Together these used 41 vCPU-minutes."]}}